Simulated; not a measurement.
{"formula": "BaFe2As2", "space_group": "I4/mmm", "property": "plasma frequency and Fermi velocity", "method": {"name": "r²SCAN", "program": "The DFT code and BoltzTraP2 26.3.1", "known_error": "In our tests on 28 metals, its plasma frequencies missed the measured ones by 13% in the median and were mostly too high, most of all in the magnets Fe and FeSn, at 1.7 and 2.6 times the measured."}, "notes": ["BoltzTraP2 interpolated the bands from 440 irreducible k-points. The sums over the Fermi surface are at 300 K, without spin–orbit coupling, averaged over magnetic domains. The plasma frequency is Drude's, unscreened. All electrons are taken to have one mean free path λ, which isn't calculated. Correlations that make electrons heavier are left out.", "These are the figures of the magnetic order that is given, and can change much with that order.", "The remaining notes are on the crystal's structure and ground state.", "In square sheets of Fe in tetrahedra, r²SCAN gives moments that are too large, and often a gap. Real crystals with such sheets are mostly metals, with smaller moments or, as in FeSe and LiFeAs, no magnetic order.", "r²SCAN can give a metal moments that are too large, or that the real one lacks, and can choose the wrong order."], "caution": "Some of these results are doubtful; see the notes after them.", "values": {"plasma_frequency_eV": 0.81, "rms_fermi_velocity_1e5_m_per_s": 2.48, "resistivity_times_mean_free_path_1e-16_ohm_m2": 202, "lowest_plasma_frequency_eV": 0.8, "highest_plasma_frequency_eV": 0.82, "resistivity_times_mean_free_path_along_best_axis_1e-16_ohm_m2": 182, "resistivity_times_mean_free_path_along_worst_axis_1e-16_ohm_m2": 260}, "measured": ["The measured plasma energy is 1.58 eV, in the basal plane, at 300 K, from a Drude-Lorentz fit of reflectivity, on a single crystal (Drechsler et al., arXiv:0904.0827, 2009).", "Measured: plasma energy 1.87 eV (single crystal, in the basal plane, 300 K, ellipsometry).", "Measured: plasma energy 1.6 eV (in the basal plane, optical reflectivity)."], "structure": {"cell": {"a": 4.038, "c": 13.198}, "sites": [["Ba", "2a", 0, 0, 0], ["Fe", "4d", 0, 0.5, 0.25], ["As", "4e", 0, 0, 0.3546]], "relaxed_in": "r²SCAN", "starting_structure": "a measured one from the Crystallography Open Database"}, "ground_state": {"method": "r²SCAN", "program": "dft", "energy_above_hull_meV_per_atom": 0, "magnetic_order": "antiferromagnetic"}, "notes_on_the_results": {"notes": ["The plasma frequency is 0.80 eV in the ab plane and 0.82 along c, with a root mean square of 0.81.", "The resistivity times λ is 182 × 10⁻¹⁶ Ω m² in the ab plane and 260 along c, with a harmonic mean of 202.", "In this method it has few carriers, whose number rests on a slight overlap of the bands, so these figures are only rough.", "The remaining notes are on the crystal's structure and ground state.", "Its volume ends 5% larger than in the measured structure from which it began, which is beyond the usual error.", "In its magnetic order, a distortion strains the crystal by up to 2.2%, which is averaged out in the structure that is given."]}, "run_times": {"this_property": ["r²SCAN single point with band energies, 5 runs (10 atoms, 512 k-points, spin-polarised): from 56 s (bands at 320 k-points) to 2.2 min (bands at 440 k-points) on 16 vCPUs, summing to 6.8 min.", "BoltzTraP2, band interpolation and Boltzmann transport, 3 runs (10 atoms, 8 bands): from 3 s (80 irreducible k-points) to 6 s (440 irreducible k-points) on 4 vCPUs (AMD EPYC), summing to 12 s.", "Together these used 1.8 vCPU-hours."]}}